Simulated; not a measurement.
{"formula": "Ca2LaSiN", "space_group": "P4/mmm", "property": "relaxed structure and formation energy", "method": {"name": "r²SCAN", "program": "dft", "known_error": "On compounds other than oxides and halides in our tests, it missed measured formation enthalpies by 0.06 eV per atom and volumes by 1.6% on average. Its competing phases and elements may have used one too. Put on one zero, their energies agreed within 0.13 meV per atom in nine of ten, but about one magnetic run in fifty ended in another state."}, "notes": ["A learned potential took the relaxation's first steps, and DFT finished it. No distortion of lower symmetry was looked for, except any that an order of spins or orbitals brings, so the crystal may be unstable against one.", "The hull is built from a list of measured and predicted phases of these elements, in the same method. Most of those were relaxed by a learned potential and then loosely by DFT, which in a few left the potential's cell as it was.", "The states at the Fermi level are averaged over about 0.1 eV.", "Our list of phases has no other structure of this formula, so none was compared."], "caution": "Some of these results are doubtful; see the notes after them.", "values": {"formation_energy_eV_per_atom": -0.968, "energy_above_hull_meV_per_atom": 0, "cohesive_energy_eV_per_atom": 4.48, "band_gap_eV": 0.0, "states_at_fermi_level_per_eV_per_atom": 0.02, "unenhanced_sommerfeld_coefficient_mJ_per_K2_per_mol_of_atoms": 0.06, "density_g_per_cm3": 3.77, "volume_Å3_per_atom": 23.01, "magnetic_order": "none", "dimensions_of_bonding": 3, "is_polar": false, "nearest_neighbours_Å": {"Ca–N": 2.4, "La–N": 2.5, "La–Si": 3.39}, "neighbours": {"Ca": "2 N at 2.40 Å (180° apart), 4 Ca at 3.39 Å, 4 La at 3.47 Å and 4 Si at 3.47 Å", "La": "2 N at 2.50 Å (180° apart), 4 Si at 3.39 Å and 8 Ca at 3.47 Å", "Si": "4 La at 3.39 Å and 8 Ca at 3.47 Å [cuboctahedron]", "N": "4 Ca at 2.40 Å and 2 La at 2.50 Å [NCa₄La₂ octahedron]"}, "lowest_mixture_of_other_formulas": [{"formula": "Ca2Si", "space_group": "Pnma", "share_of_atoms": 0.6, "formation_energy_eV_per_atom": -0.544, "structure_is_from": "the Materials Project"}, {"formula": "LaN", "space_group": "I4mm", "share_of_atoms": 0.4, "formation_energy_eV_per_atom": -1.531, "structure_is_from": "our own calculations"}], "energy_above_that_mixture_meV_per_atom": -29}, "structure": {"cell": {"a": 4.793, "c": 5.008}, "sites": [["Ca", "2e", 0, 0.5, 0.5], ["La", "1a", 0, 0, 0], ["Si", "1c", 0.5, 0.5, 0], ["N", "1b", 0, 0, 0.5]], "relaxed_in": "r²SCAN", "before_relaxation": {"source": "a calculated one from the Open Quantum Materials Database", "space_group": "P4/mmm", "cell": {"a": 4.79, "c": 4.996}, "sites": [["Ca", "2e", 0, 0.5, 0.5], ["La", "1a", 0, 0, 0], ["Si", "1c", 0.5, 0.5, 0], ["N", "1b", 0, 0, 0.5]]}}, "notes_on_the_results": {"notes": ["The formation energy is relative to fcc Ca, double hcp La, diamond Si and N₂ molecules.", "The LaN in the mixture lies 12 meV per atom below a measured form, which is in space group Fm-3m (COD 1537959).", "The relaxed crystal is itself among the listed phases, one from OQMD.", "No moments survive from a start with parallel spins.", "It has no gap, as the valence and conduction bands overlap, by at least 0.40 eV.", "Its bands, in r²SCAN, touch or overlap only slightly, and that functional can close a real gap."]}, "run_times": {"relaxation_and_ground_state": ["The learned potential PET-MAD, first guess at the structure, which DFT may not use (5 atoms): 12 s on 4 vCPUs (AMD EPYC).", "r²SCAN single point, 4 runs (5 atoms): from 7 s (288 k-points, light settings) to 15 s (768 k-points) on 4 vCPUs (Intel Xeon), summing to 40 s.", "r²SCAN relaxation (5 atoms, 320 k-points, 4 steps): 12 s on 4 vCPUs (Intel Xeon).", "r²SCAN single point with band energies, 3 runs (5 atoms, 360 k-points): from 4 s (bands at 9 k-points) to 13 s (bands at 6 k-points) on 4 vCPUs, summing to 28 s.", "r²SCAN single point with band energies (5 atoms, 360 k-points, bands at 559 k-points): 6 s on 16 vCPUs (Intel Xeon).", "Together these used 7.7 vCPU-minutes."]}}